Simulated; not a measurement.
{"formula": "NaNO3", "space_group": "R-3c", "property": "band gap", "method": {"name": "HSE06, without phonons or spin–orbit coupling, but for the values that name the coupling", "program": "dft"}, "notes": ["The nitrate ion also absorbs light near 4.1 eV, by an excitation within the ion, which a band gap leaves out (in water at 303 nm: Holliman et al., 2017, Sci. Rep. 7, 11105).", "HSE06's band edges were sought on its k-mesh, at points where the ground state's bands lie at or near their edges, and where its own levels pointed to a narrower gap. So a place that symmetry doesn't fix is usually taken from those bands, and is only rough.", "Coordinates of k are in the reciprocal axes of the conventional cell."], "values": {"band_gap_eV": 5.16, "gap_type": "indirect", "valence_top_at": "near k = (0.33, 0.33, 0)", "conduction_bottom_at": "Γ", "least_direct_gap_eV": 5.45, "least_direct_gap_at": "Γ", "band_gap_with_spin_orbit_eV": 5.16}, "structure": {"cell": {"a": 5.075, "c": 16.39}, "sites": [["Na", "6b", 0, 0, 0], ["N", "6a", 0, 0, 0.25], ["O", "18e", 0.2466, 0, 0.25]], "relaxed_in": "r²SCAN", "starting_structure": "a measured one from the Crystallography Open Database"}, "ground_state": {"method": "r²SCAN", "program": "dft", "energy_above_hull_meV_per_atom": 0, "band_gap_eV": 3.65, "magnetic_order": "none"}, "notes_on_the_results": {"notes": ["Spin–orbit coupling doesn't change the gap in r²SCAN on this structure, and so is taken not to change HSE06's."], "on_the_method": {"known_error": "In our tests on crystals other than halides to which it gave 4 to 6 eV, HSE06 missed 14 measured band gaps by 0.4 eV on average, nearly always too narrow, and 28 edges of absorption by as much, either way."}}, "run_times": {"this_property": ["HSE06 single point with band energies (10 atoms, 50 k-points, bands at 3 k-points): 10 s on 16 vCPUs (AMD EPYC).", "r²SCAN+SOC single point with band energies (10 atoms, 108 k-points, with a search for the band edges over many further k-points): 4 s on 16 vCPUs (AMD EPYC).", "Together these used 3.7 vCPU-minutes.", "Of these, the runs added for a study of the band edges with spin–orbit coupling (methods run: r²SCAN+SOC) used 64 vCPU-seconds.", "A calculation may also rest on runs that weren't added for it."]}}